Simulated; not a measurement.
{"material": "amorphous SiO₂/largely crystalline HfO₂ with an oxide layer of 75% Na and 25% Dy", "family": "dipole layers between amorphous silica and largely crystalline hafnia", "design": {"dopant": "Na", "codopant": "Dy", "share": 25}, "added_cations_1e14_per_cm2": {"Dy": 1.81, "Na": 5.44}, "method": "Learned potentials made this structure. NEP89 quenched the two films, and PET-MAD relaxed them, and then, with every mass set to 25 u, melted the middle of the stack at 5000 K, held it at 3200 K for 4.5 ps, cooled it to 1400 K in 9 ps and then to 100 K, and relaxed it. r²SCAN in our DFT code at 500 eV (PAW, Γ point, dipole correction) then relaxed it for up to 12 steps, towards 0.12 eV/Å. Atoms tagged 0 stayed where the potentials put them, and those tagged 2 moved as one body. The undoped stacks' and crystalline oxides' values were calculated beforehand in our DFT code, with the same PAW files. A threshold shift is the vacuum step of a blank, which is the same stack with a layer of HfO₂, less this stack's. The learned potential is poor for open 4f shells, so it melted Y in place of Dy, and only the DFT relaxation tells the two apart. There Dy is trivalent, with its 4f electrons held in the core, so their levels are left out of the gap.", "check_against_measurements": "This method missed its check: for six elements, differences between mean shifts were 0.32 V off, where 0.25 was allowed and predicting no change gives 0.44. That supports a large change's direction, and not its size. The other quantities are unchecked. Measured with Dy alone, in other stacks: about −0.25 V from a 1 nm cap, of which an unknown share reached the interface (Van Elshocht et al., Journal of Vacuum Science and Technology B 27, 209, 2009). No measured shift was compared for Na.", "limits": "There is no silicon channel, gate metal or fixed charge, and the layer was put at the interface by hand. The potentials have no explicit long-range electrostatics. PET-MAD's energies favour large dipoles more than r²SCAN's do, so it probably exaggerates differences between layers. The slab's free faces can set its gap. The melt's height is fixed by an assumed volume for each oxide, which the added thickness mostly repeats.", "note": "This is one small glass. Its step scatters from glass to glass by 0.6 to 1.2 V, depending on the layer, so only the mean of many is a prediction. A state's shares are as our DFT code divides it among the atoms, and another division would give other shares.", "caution": "Some of these results are doubtful; see the notes after them.", "zero_of_the_shifts": "The blank only adds HfO₂ to HfO₂, which should shift nothing, yet its vacuum step lies 0.26 ± 0.05 V from that of the stack with no layer, for an unknown cause. So the zero of these shifts is unsure by about that much, and those from the blank were mostly more negative than the measured ones.", "threshold_shift_of_all_cells_V": {"mean": -1.34, "standard_error": 0.082, "cells": 127, "mean_from_the_stack_with_no_layer": -1.087}, "r2SCAN": {"vacuum_step_hafnia_less_silica_eV": 0.387, "slab_gap_eV": 3.752, "highest_filled_state_shares": {"O": 0.95, "Si": 0.0, "Hf": 0.05, "Dy": 0.0, "Na": 0.0}, "lowest_empty_state_shares": {"O": 0.64, "Si": 0.26, "Hf": 0.0, "Dy": 0.04, "Na": 0.06}, "threshold_shift_V": -1.804, "largest_force_left_eV_per_angstrom": 0.071, "dopants": {"Dy": {"effective_coordination_number": 4.21, "oxygen_bond_angstrom": 2.248, "share_of_its_oxygens_on_Si": 0.7, "share_of_its_oxygens_on_Hf": 0.6}, "Na": {"effective_coordination_number": 4.01, "oxygen_bond_angstrom": 2.342, "share_of_its_oxygens_on_Si": 0.95, "share_of_its_oxygens_on_Hf": 0.27}}, "Si_O_Si_bridges": 39, "oxygens_on_one_Si": 19, "O_O_bonds": 0}, "structure_from_the_learned_potentials": {"cell_angstrom": [10.5, 10.5, 29.0], "elements": "O O O O O O Si O O O O O Si Si O O Si O O Si O O Si Si O O O Si O Si Si O O O O O Si O O O Si O O Si Si Si O Si Si Si Si Si O O Si Si O O O O O Si O O Si O O O O O O O Hf O Hf Hf O Hf Hf Hf O Hf O O O O O O O Hf Hf O Hf Hf O O O O Hf O O O Hf O O O O Hf O O O O O Hf O O O Hf Hf Hf O Hf O O O Hf Hf O O O O O O O O O O Hf Hf O O O Hf O O O Dy O O O O Na Na Dy Na Na Na Na", "tags": "11011101000011110100001111110101011001101010001011111001111110011000000121112121222212212121211121221121211211122111211112222122112212222121112211111111111111", "positions_angstrom": [[8.165, 2.976, 13.584], [3.775, 0.81, 13.635], [5.738, 10.232, 6.585], [4.065, 5.345, 13.577], [7.256, 1.247, 17.738], [4.489, 3.002, 9.153], [6.43, 6.566, 7.814], [0.51, 8.307, 12.234], [1.25, 0.537, 7.698], [0.655, 1.933, 5.578], [3.642, 8.702, 7.024], [6.142, 5.999, 9.335], [8.67, 0.374, 17.681], [5.011, 6.676, 10.377], [10.107, 1.251, 9.407], [6.008, 1.805, 12.832], [0.728, 7.141, 8.214], [2.212, 1.901, 9.758], [9.621, 7.134, 5.668], [8.644, 1.46, 8.553], [10.139, 5.967, 7.972], [3.02, 0.403, 5.905], [4.518, 4.56, 12.275], [1.105, 8.98, 13.592], [5.845, 3.7, 14.803], [6.562, 9.794, 15.325], [2.928, 7.672, 11.547], [2.035, 3.825, 15.349], [0.461, 9.756, 5.473], [4.929, 5.086, 15.05], [0.999, 1.764, 8.735], [4.224, 5.318, 10.892], [2.16, 6.698, 7.562], [0.927, 7.395, 9.775], [6.16, 4.295, 12.285], [4.944, 6.432, 7.099], [1.363, 0.512, 6.082], [7.948, 2.225, 9.802], [2.55, 8.436, 14.085], [7.773, 0.113, 8.327], [3.859, 1.639, 9.513], [8.379, 9.39, 6.156], [1.998, 2.218, 15.033], [7.14, 9.61, 7.213], [4.124, 10.233, 6.963], [3.674, 7.267, 7.734], [3.775, 3.109, 12.245], [10.28, 2.947, 6.563], [1.442, 7.273, 11.329], [8.155, 9.798, 14.83], [0.346, 4.774, 12.803], [6.615, 3.208, 13.474], [1.259, 0.132, 13.522], [0.056, 8.493, 7.619], [9.87, 8.713, 6.166], [4.446, 1.636, 12.428], [4.298, 0.925, 10.968], [1.116, 5.68, 11.663], [5.337, 5.747, 16.562], [8.554, 0.016, 13.452], [2.664, 10.439, 15.913], [9.252, 5.818, 6.616], [8.962, 2.128, 7.101], [5.742, 7.577, 11.42], [2.395, 0.76, 14.524], [9.746, 4.379, 5.972], [3.961, 7.389, 9.329], [6.796, 8.162, 7.877], [7.65, 5.815, 7.021], [4.055, 0.388, 8.456], [0.745, 3.134, 7.878], [9.76, 5.776, 13.545], [5.109, 6.742, 21.997], [7.151, 7.169, 17.727], [6.331, 7.632, 15.904], [8.656, 5.761, 18.194], [5.108, 2.858, 23.47], [6.903, 8.326, 19.39], [3.358, 4.154, 23.1], [1.535, 0.46, 18.075], [1.609, 2.859, 23.473], [6.86, 9.405, 23.098], [10.359, 0.375, 21.712], [6.858, 2.904, 21.516], [6.003, 6.38, 14.436], [5.111, 8.11, 23.468], [5.108, 0.05, 23.522], [5.73, 9.512, 18.454], [3.357, 2.903, 21.516], [1.397, 5.738, 17.866], [3.359, 9.404, 23.098], [4.515, 8.488, 16.113], [6.856, 4.154, 23.1], [10.126, 2.887, 19.415], [1.206, 10.018, 19.719], [1.528, 2.132, 19.626], [3.359, 0.376, 21.708], [8.599, 1.676, 19.976], [8.607, 6.74, 21.998], [10.362, 8.155, 21.512], [1.214, 9.059, 17.507], [8.685, 9.579, 18.698], [10.359, 9.402, 23.099], [1.347, 6.505, 15.866], [3.36, 5.627, 21.711], [3.083, 6.922, 17.656], [5.12, 1.579, 19.937], [1.608, 6.74, 21.996], [10.164, 7.044, 17.656], [8.159, 3.879, 18.732], [8.917, 10.468, 16.125], [8.609, 8.109, 23.469], [8.608, 0.051, 23.527], [6.824, 2.516, 19.343], [1.086, 4.008, 16.651], [3.52, 4.356, 15.721], [10.36, 2.902, 21.518], [9.906, 6.786, 15.302], [0.114, 8.35, 19.337], [3.545, 2.764, 19.365], [2.889, 4.606, 18.819], [5.11, 1.491, 21.998], [3.36, 8.153, 21.514], [1.608, 5.3, 23.523], [5.108, 5.3, 23.525], [4.539, 5.752, 18.399], [1.608, 1.49, 22.0], [8.61, 2.86, 23.473], [8.713, 5.444, 16.225], [5.311, 3.848, 18.812], [8.605, 5.3, 23.526], [6.857, 5.626, 21.71], [1.356, 6.893, 19.754], [6.862, 8.155, 21.513], [1.608, 8.109, 23.467], [6.861, 0.378, 21.71], [1.61, 0.05, 23.526], [2.454, 8.233, 16.112], [10.358, 4.154, 23.102], [8.222, 8.091, 14.945], [5.4, 6.867, 19.793], [8.663, 7.08, 19.856], [8.611, 1.492, 22.001], [10.356, 5.627, 21.712], [3.386, 1.336, 17.952], [10.079, 1.337, 17.888], [8.996, 1.746, 11.985], [1.393, 4.421, 13.991], [10.336, 3.418, 12.088], [10.422, 4.761, 18.929], [0.19, 8.646, 14.868], [9.312, 3.318, 15.593], [7.513, 6.68, 12.705], [5.056, 0.084, 16.824], [4.077, 9.264, 10.622], [2.419, 4.327, 9.897], [6.404, 3.777, 9.786], [4.361, 7.634, 13.215]]}, "structure_after_r2SCAN": {"cell_angstrom": [10.5, 10.5, 29.0], "elements": "O O O O O O Si O O O O O Si Si O O Si O O Si O O Si Si O O O Si O Si Si O O O O O Si O O O Si O O Si Si Si O Si Si Si Si Si O O Si Si O O O O O Si O O Si O O O O O O O Hf O Hf Hf O Hf Hf Hf O Hf O O O O O O O Hf Hf O Hf Hf O O O O Hf O O O Hf O O O O Hf O O O O O Hf O O O Hf Hf Hf O Hf O O O Hf Hf O O O O O O O O O O Hf Hf O O O Hf O O O Dy O O O O Na Na Dy Na Na Na Na", "tags": "11011101000011110100001111110101011001101010001011111001111110011000000121112121222212212121211121221121211211122111211112222122112212222121112211111111111111", "positions_angstrom": [[8.032, 3.029, 13.597], [3.524, 0.9, 13.575], [5.738, 10.232, 6.585], [3.902, 5.386, 13.528], [6.941, 1.434, 17.608], [4.485, 3.011, 9.122], [6.43, 6.566, 7.814], [0.352, 8.438, 12.132], [1.25, 0.537, 7.698], [0.655, 1.933, 5.578], [3.642, 8.702, 7.024], [6.142, 5.999, 9.335], [8.355, 0.569, 17.573], [4.998, 6.668, 10.36], [10.104, 1.261, 9.392], [5.817, 1.882, 12.943], [0.728, 7.141, 8.214], [2.209, 1.903, 9.754], [9.621, 7.134, 5.668], [8.644, 1.46, 8.553], [10.139, 5.967, 7.972], [3.02, 0.403, 5.905], [4.412, 4.608, 12.252], [0.861, 9.12, 13.515], [5.726, 3.841, 14.826], [6.291, 9.955, 15.218], [2.826, 7.814, 11.504], [1.833, 3.953, 15.316], [0.461, 9.756, 5.473], [4.746, 5.197, 15.023], [0.999, 1.764, 8.735], [4.152, 5.353, 10.856], [2.16, 6.698, 7.562], [0.879, 7.436, 9.754], [6.046, 4.336, 12.289], [4.944, 6.432, 7.099], [1.363, 0.512, 6.082], [7.939, 2.229, 9.798], [2.296, 8.578, 14.022], [7.773, 0.113, 8.327], [3.856, 1.654, 9.501], [8.379, 9.39, 6.156], [1.739, 2.364, 14.917], [7.14, 9.61, 7.213], [4.124, 10.233, 6.963], [3.674, 7.267, 7.734], [3.641, 3.172, 12.162], [10.28, 2.947, 6.563], [1.344, 7.391, 11.318], [7.884, 9.943, 14.744], [0.178, 4.932, 12.8], [6.483, 3.283, 13.514], [0.99, 0.281, 13.424], [0.056, 8.493, 7.619], [9.87, 8.713, 6.166], [4.298, 1.702, 12.423], [4.28, 0.964, 10.967], [0.998, 5.816, 11.678], [5.078, 5.92, 16.509], [8.33, 0.111, 13.356], [2.37, 10.59, 15.826], [9.252, 5.818, 6.616], [8.962, 2.128, 7.101], [5.673, 7.59, 11.422], [2.128, 0.899, 14.438], [9.746, 4.379, 5.972], [3.961, 7.389, 9.329], [6.796, 8.162, 7.877], [7.65, 5.815, 7.021], [4.055, 0.388, 8.456], [0.745, 3.134, 7.878], [9.567, 5.917, 13.511], [4.773, 6.952, 21.898], [6.853, 7.373, 17.639], [6.057, 7.806, 15.828], [8.34, 5.94, 18.109], [4.772, 3.068, 23.372], [6.582, 8.522, 19.305], [3.022, 4.364, 23.002], [1.214, 0.644, 17.992], [1.273, 3.069, 23.374], [6.524, 9.616, 22.999], [10.023, 0.586, 21.613], [6.522, 3.115, 21.417], [5.772, 6.515, 14.385], [4.775, 8.321, 23.37], [4.772, 0.261, 23.424], [5.416, 9.703, 18.364], [3.02, 3.114, 21.417], [1.109, 5.921, 17.822], [3.022, 9.615, 22.999], [4.244, 8.672, 16.018], [6.52, 4.365, 23.002], [9.795, 3.075, 19.329], [0.836, 10.226, 19.63], [1.2, 2.323, 19.52], [3.022, 0.587, 21.61], [8.266, 1.858, 19.87], [8.27, 6.951, 21.9], [10.026, 8.365, 21.413], [0.93, 9.231, 17.432], [8.369, 9.777, 18.589], [10.023, 9.612, 23.001], [1.073, 6.671, 15.818], [3.024, 5.837, 21.613], [2.807, 7.1, 17.582], [4.797, 1.771, 19.84], [1.272, 6.951, 21.897], [9.839, 7.23, 17.546], [7.84, 4.065, 18.653], [8.636, 10.636, 16.029], [8.273, 8.32, 23.371], [8.272, 0.262, 23.429], [6.496, 2.696, 19.236], [0.877, 4.141, 16.606], [3.345, 4.421, 15.676], [10.023, 3.112, 21.42], [9.635, 6.957, 15.282], [-0.226, 8.546, 19.236], [3.22, 2.943, 19.271], [2.584, 4.808, 18.771], [4.774, 1.702, 21.899], [3.024, 8.364, 21.415], [1.272, 5.51, 23.425], [4.772, 5.511, 23.426], [4.246, 5.923, 18.334], [1.272, 1.701, 21.901], [8.274, 3.07, 23.374], [8.419, 5.598, 16.146], [4.989, 4.026, 18.718], [8.269, 5.51, 23.428], [6.521, 5.837, 21.612], [1.02, 7.09, 19.648], [6.526, 8.365, 21.414], [1.272, 8.319, 23.368], [6.525, 0.589, 21.612], [1.273, 0.26, 23.427], [2.185, 8.397, 16.061], [10.021, 4.365, 23.004], [7.953, 8.243, 14.872], [5.09, 7.06, 19.703], [8.341, 7.28, 19.758], [8.274, 1.702, 21.903], [10.02, 5.837, 21.614], [3.07, 1.502, 17.862], [9.75, 1.539, 17.776], [8.926, 1.832, 11.998], [1.235, 4.614, 13.976], [10.199, 3.57, 12.069], [10.099, 4.941, 18.817], [-0.084, 8.804, 14.768], [9.097, 3.454, 15.639], [7.387, 6.79, 12.742], [4.762, 0.264, 16.724], [4.162, 9.285, 10.629], [2.253, 4.296, 10.123], [6.389, 3.774, 9.795], [4.15, 7.728, 13.198]]}, "notes_on_the_results": {"known_limit": "Where our DFT code holds a lanthanide's 4f shell in the core, it uses pslibrary's PAW files with an added f projector. That projector was set by agreement with VASP, so a repeat in VASP isn't wholly independent. "}, "run_times": ["melt and quench of 2 cells with the learned potential PET-MAD, 64 runs (158 atoms): 2,603 to 5,170 s each on 4 vCPUs (AMD EPYC, Intel Xeon).", "r²SCAN relaxation in our DFT code, 127 runs (158 atoms): 119 to 779 s each on 16 vCPUs (AMD EPYC, Intel Xeon).", "HSE06 single point in our DFT code, 4 runs (158 atoms): 431 to 1,361 s each on 16 vCPUs (AMD EPYC, Intel Xeon)."]}